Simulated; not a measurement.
{"formula": "C12H32N2O9", "space_group": "C2", "property": "spin–orbit splittings at the band edges", "method": {"name": "r²SCAN with spin–orbit coupling", "program": "dft", "known_error": "In our tests on 11 semiconductors with no atom heavier than tellurium, r²SCAN's split-off energies were typically 5% under the measured ones (in Carrier and Wei, arXiv:cond-mat/0403409), while its gaps are usually too narrow, and its spin splittings have had only one test against measurement (Sakano et al., arXiv:1205.3005)."}, "notes": ["The bands, and so the gap, were made self-consistent with spin–orbit coupling, with no atom moved.", "Coordinates of k are in the reciprocal axes of the conventional cell.", "The remaining notes are on the crystal's structure and ground state.", "In a crystal of molecules, the gap in r²SCAN+rVV10 was typically 35 to 45% narrower than by G₀W₀ in our tests."], "values": {"r²SCAN_gap_without_the_coupling_eV": 5.3, "r²SCAN_gap_with_the_coupling_eV": 5.3, "valence_top_at": "near k = (1, 0, −0.17)", "conduction_bottom_at": "zone-boundary point k = (0, 0, 0.5)", "valence_spin_splitting_meV": 0, "valence_spin_splitting_coefficient_α_eV_Å": "under 0.05", "conduction_spin_splitting_meV": 0, "conduction_spin_splitting_coefficient_α_eV_Å": "under 0.05"}, "structure": {"cell": {"a": 10.014, "b": 7.235, "c": 11.828, "beta": 92.53}, "sites": [["C", "4c", 0.0771, 0, 0.3308], ["C", "4c", 0.1068, 0.5224, 0.8462], ["C", "4c", 0.1836, 0.4337, 0.497], ["C", "4c", 0.186, 0.3873, 0.6227], ["C", "4c", 0.2248, 0.018, 0.3056], ["C", "4c", 0.2459, 0.9981, 0.1783], ["H", "4c", 0.0152, 0.0888, 0.2751], ["H", "4c", 0.0389, 0.1365, 0.9469], ["H", "4c", 0.0421, 0.8576, 0.3202], ["H", "4c", 0.0602, 0.0406, 0.4178], ["H", "4c", 0.0837, 0.3945, 0.6514], ["H", "4c", 0.1001, 0.7871, 0.1438], ["H", "4c", 0.109, 0.4158, 0.0992], ["H", "4c", 0.1179, 0.3404, 0.4482], ["H", "4c", 0.1466, 0.5743, 0.4824], ["H", "4c", 0.159, 0.8558, 0.8197], ["H", "4c", 0.1881, 0.1038, 0.1323], ["H", "4c", 0.2116, 0.8216, 0.0455], ["H", "4c", 0.2175, 0.9245, 0.5381], ["H", "4c", 0.2189, 0.2441, 0.6364], ["H", "4c", 0.2437, 0.66, 0.6749], ["H", "4c", 0.2561, 0.7091, 0.1636], ["O", "2a", 0, 0.052, 0], ["O", "4c", 0.0409, 0.3805, 0.8692], ["O", "4c", 0.0608, 0.684, 0.8375], ["O", "4c", 0.2035, 0.4366, 0.0758], ["O", "4c", 0.2252, 0.9596, 0.8155], ["N", "4c", 0.1996, 0.8178, 0.1315]], "relaxed_in": "r²SCAN+rVV10", "starting_structure": "a measured one from the Crystallography Open Database"}, "ground_state": {"method": "r²SCAN+rVV10", "program": "dft", "energy_above_hull_meV_per_atom": 180, "magnetic_order": "none"}, "notes_on_the_results": {"notes": ["Without the coupling, neither edge is a threefold level that lies clear of the other bands, so no split-off energy is given.", "Spins at the valence edge: the band's two branches lie within 1 meV of each other. Near the zone-boundary point k = (1, 0, 0) they have no splitting that is linear in k, or one with a coefficient under 0.05 eV Å.", "Spins at the conduction edge: the band's two branches lie within 1 meV of each other. Near the zone-boundary point k = (0, 0, 0.5) they have no splitting that is linear in k, or one with a coefficient under 0.05 eV Å.", "The remaining notes are on the crystal's structure and ground state.", "Its volume ends 6% smaller than in the measured structure from which it began. The calculation leaves out thermal and zero-point expansion."]}, "run_times": {"this_property": ["r²SCAN single point, 2 runs (55 atoms): 8 s (24 k-points) and 18 s (100 k-points) on 16 vCPUs (AMD EPYC).", "r²SCAN single point with band energies, 2 runs (55 atoms, 24 k-points): 18 s (bands at 43 k-points) and 25 s (bands at 25 k-points) on 16 vCPUs.", "r²SCAN+SOC single point with band energies (55 atoms, 24 k-points, with a search for the band edges over many further k-points): 67 s on 16 vCPUs (AMD EPYC).", "Together these used 36 vCPU-minutes."]}}